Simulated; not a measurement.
{"series": "on amorphous SiO₂ with 4.1 OH per nm²: first MMe₃ binds at O–H and loses Me as CH₄; then H₂O replaces the grafted group's Me with OH, releasing CH₄ (twice); and in this step the grafted group loses OH as H₂O to another O–H", "what_changes": "the central atom M", "about": "These values are gathered from the members' own records, and the series may have further members that aren't given here. A pair of members is compared in the methods that have both. The methods disagree on it if two put it in opposite orders, each by more than any stated margin, and it's otherwise too close to tell if one is within that margin. Signs are counted likewise. A percentage is null where the mean size is within the margin. Agreement between methods doesn't show that they're right.", "quantities": [{"quantity": "the barrier from the lowest earlier minimum on the surface to the saddle, in eV", "methods_and_checks": ["Plane-wave PAW DFT on slabs in VASP 6.6.1, with no zero-point terms. A learned potential proposed the structures, r²SCAN+rVV10 converged them, and any other method is a single point on those. This sort of step hasn't been checked against measurements. Where 17 of our saddles' energies from the gas were set against experiments, mostly for small molecules on silicon and metals, r²SCAN+rVV10 was off by 0.38 eV on average (70% of their mean size), and too low in 16. On the same structures the error was 0.30 eV (55%) in rev-vdW-DF2, 0.28 eV (51%) in RPBE. These checks, and any counts of repeated searches, are from calculations in our DFT code, another code. On our DFT code's structures for 81 cases, VASP's barriers and energies differed from that code's by a mean 0.016 eV in r²SCAN+rVV10 (1.4% of their mean size), by 0.009 eV or less in HSE06-D3(BJ) and RPBE (under 1%), and by 0.031 eV in rev-vdW-DF2 (3%). In the 38 quickest of 64 cases that were repeated whole, r²SCAN+rVV10's values differed by a median 0.013 eV (1%). But three of those searches ended with another path or site, and had values up to fourfold, or 1.5 eV, apart. RPBE has no dispersion term, so can put a state that dispersion binds, as it does a large adsorbed molecule, far too high. The methods' agreement is therefore also counted without it. A value “on a cluster” is a hybrid's on the slab, corrected to the named method on a cluster that is cut from it, and so isn't independent of that hybrid's."], "members": [{"member": "Al", "note": "Its first exchange was kept to paired silanols, and so may be at another site than that exchange's own record has. It lies at whichever site of one amorphous patch its own search chose, so a difference from another member can be that of their sites.", "r²SCAN+rVV10": 0.59, "CCSD(T) on a cluster": 0.73, "HSE06-D3(BJ)": 0.61, "rev-vdW-DF2": 0.58, "RPBE": 0.61, "ωB97M-V on a cluster": 0.7}, {"member": "Ga", "note": "Its first exchange was kept to paired silanols, and so may be at another site than that exchange's own record has. It lies at whichever site of one amorphous patch its own search chose, so a difference from another member can be that of their sites.", "r²SCAN+rVV10": 0.4, "CCSD(T) on a cluster": 0.51, "HSE06-D3(BJ)": 0.41, "rev-vdW-DF2": 0.41, "RPBE": 0.48, "ωB97M-V on a cluster": 0.5}, {"member": "In", "note": "Its first exchange was kept to paired silanols, and so may be at another site than that exchange's own record has. It lies at whichever site of one amorphous patch its own search chose, so a difference from another member can be that of their sites.", "r²SCAN+rVV10": 0.18, "CCSD(T) on a cluster": 0.33, "HSE06-D3(BJ)": 0.22, "rev-vdW-DF2": 0.16, "RPBE": 0.21, "ωB97M-V on a cluster": 0.32}], "agreement": {"margin": 0.03, "all methods but CCSD(T) on a cluster and RPBE and ωB97M-V on a cluster": {"on_each_member's_sign": {"agree": 3, "disagree": 0}, "on_each_pair's_order": {"agree": 3, "disagree": 0}}, "all methods": {"on_each_member's_sign": {"agree": 3, "disagree": 0}, "on_each_pair's_order": {"agree": 3, "disagree": 0}}, "HSE06-D3(BJ) against r²SCAN+rVV10": {"on_each_member's_sign": {"agree": 3, "disagree": 0}, "on_each_pair's_order": {"agree": 3, "disagree": 0}, "mean_difference": 0.0233, "mean_absolute_difference_as_percent_of_the_mean_size": 6.0, "mean_absolute_difference_in_changes_between_members_as_percent_of_their_mean_size": 7.3}, "rev-vdW-DF2 against r²SCAN+rVV10": {"on_each_member's_sign": {"agree": 3, "disagree": 0}, "on_each_pair's_order": {"agree": 3, "disagree": 0}, "mean_difference": -0.00667, "mean_absolute_difference_as_percent_of_the_mean_size": 3.4, "mean_absolute_difference_in_changes_between_members_as_percent_of_their_mean_size": 7.3}, "CCSD(T) on a cluster against r²SCAN+rVV10": {"on_each_member's_sign": {"agree": 3, "disagree": 0}, "on_each_pair's_order": {"agree": 3, "disagree": 0}, "mean_difference": 0.133, "mean_absolute_difference_as_percent_of_the_mean_size": 34.2, "mean_absolute_difference_in_changes_between_members_as_percent_of_their_mean_size": 9.8}, "RPBE against r²SCAN+rVV10": {"on_each_member's_sign": {"agree": 3, "disagree": 0}, "on_each_pair's_order": {"agree": 3, "disagree": 0}, "mean_difference": 0.0433, "mean_absolute_difference_as_percent_of_the_mean_size": 11.1, "mean_absolute_difference_in_changes_between_members_as_percent_of_their_mean_size": 14.6}, "ωB97M-V on a cluster against r²SCAN+rVV10": {"on_each_member's_sign": {"agree": 3, "disagree": 0}, "on_each_pair's_order": {"agree": 3, "disagree": 0}, "mean_difference": 0.117, "mean_absolute_difference_as_percent_of_the_mean_size": 29.9, "mean_absolute_difference_in_changes_between_members_as_percent_of_their_mean_size": 9.8}}}, {"quantity": "the largest rise on the whole way from the reactants to the products, any desorption included, in eV", "methods_and_checks": ["Plane-wave PAW DFT on slabs in VASP 6.6.1, with no zero-point terms. A learned potential proposed the structures, r²SCAN+rVV10 converged them, and any other method is a single point on those. This sort of step hasn't been checked against measurements. Where 17 of our saddles' energies from the gas were set against experiments, mostly for small molecules on silicon and metals, r²SCAN+rVV10 was off by 0.38 eV on average (70% of their mean size), and too low in 16. On the same structures the error was 0.30 eV (55%) in rev-vdW-DF2, 0.28 eV (51%) in RPBE. These checks, and any counts of repeated searches, are from calculations in our DFT code, another code. On our DFT code's structures for 81 cases, VASP's barriers and energies differed from that code's by a mean 0.016 eV in r²SCAN+rVV10 (1.4% of their mean size), by 0.009 eV or less in HSE06-D3(BJ) and RPBE (under 1%), and by 0.031 eV in rev-vdW-DF2 (3%). In the 38 quickest of 64 cases that were repeated whole, r²SCAN+rVV10's values differed by a median 0.013 eV (1%). But three of those searches ended with another path or site, and had values up to fourfold, or 1.5 eV, apart. RPBE has no dispersion term, so can put a state that dispersion binds, as it does a large adsorbed molecule, far too high. The methods' agreement is therefore also counted without it. A value “on a cluster” is a hybrid's on the slab, corrected to the named method on a cluster that is cut from it, and so isn't independent of that hybrid's."], "members": [{"member": "Al", "note": "Its first exchange was kept to paired silanols, and so may be at another site than that exchange's own record has. It lies at whichever site of one amorphous patch its own search chose, so a difference from another member can be that of their sites.", "r²SCAN+rVV10": 1.59, "CCSD(T) on a cluster": 1.52, "HSE06-D3(BJ)": 1.5, "rev-vdW-DF2": 1.49, "RPBE": 1.23, "ωB97M-V on a cluster": 1.53}, {"member": "Ga", "note": "Its first exchange was kept to paired silanols, and so may be at another site than that exchange's own record has. It lies at whichever site of one amorphous patch its own search chose, so a difference from another member can be that of their sites.", "r²SCAN+rVV10": 1.08, "CCSD(T) on a cluster": 1.05, "HSE06-D3(BJ)": 1.06, "rev-vdW-DF2": 1.01, "RPBE": 0.78, "ωB97M-V on a cluster": 1.05}, {"member": "In", "note": "Its first exchange was kept to paired silanols, and so may be at another site than that exchange's own record has. It lies at whichever site of one amorphous patch its own search chose, so a difference from another member can be that of their sites.", "r²SCAN+rVV10": 1.0, "CCSD(T) on a cluster": 0.95, "HSE06-D3(BJ)": 0.98, "rev-vdW-DF2": 0.94, "RPBE": 0.8, "ωB97M-V on a cluster": 0.96}], "agreement": {"margin": 0.03, "all methods but CCSD(T) on a cluster and RPBE and ωB97M-V on a cluster": {"on_each_member's_sign": {"agree": 3, "disagree": 0}, "on_each_pair's_order": {"agree": 3, "disagree": 0}}, "all methods": {"on_each_member's_sign": {"agree": 3, "disagree": 0}, "on_each_pair's_order": {"agree": 2, "disagree": 0, "too_close_to_tell": 1}}, "HSE06-D3(BJ) against r²SCAN+rVV10": {"on_each_member's_sign": {"agree": 3, "disagree": 0}, "on_each_pair's_order": {"agree": 3, "disagree": 0}, "mean_difference": -0.0433, "mean_absolute_difference_as_percent_of_the_mean_size": 3.5, "mean_absolute_difference_in_changes_between_members_as_percent_of_their_mean_size": 11.9}, "rev-vdW-DF2 against r²SCAN+rVV10": {"on_each_member's_sign": {"agree": 3, "disagree": 0}, "on_each_pair's_order": {"agree": 3, "disagree": 0}, "mean_difference": -0.0767, "mean_absolute_difference_as_percent_of_the_mean_size": 6.3, "mean_absolute_difference_in_changes_between_members_as_percent_of_their_mean_size": 6.8}, "CCSD(T) on a cluster against r²SCAN+rVV10": {"on_each_member's_sign": {"agree": 3, "disagree": 0}, "on_each_pair's_order": {"agree": 3, "disagree": 0}, "mean_difference": -0.05, "mean_absolute_difference_as_percent_of_the_mean_size": 4.1, "mean_absolute_difference_in_changes_between_members_as_percent_of_their_mean_size": 6.8}, "RPBE against r²SCAN+rVV10": {"on_each_member's_sign": {"agree": 3, "disagree": 0}, "on_each_pair's_order": {"agree": 2, "disagree": 0, "too_close_to_tell": 1}, "mean_difference": -0.287, "mean_absolute_difference_as_percent_of_the_mean_size": 23.4, "mean_absolute_difference_in_changes_between_members_as_percent_of_their_mean_size": 27.1}, "ωB97M-V on a cluster against r²SCAN+rVV10": {"on_each_member's_sign": {"agree": 3, "disagree": 0}, "on_each_pair's_order": {"agree": 3, "disagree": 0}, "mean_difference": -0.0433, "mean_absolute_difference_as_percent_of_the_mean_size": 3.5, "mean_absolute_difference_in_changes_between_members_as_percent_of_their_mean_size": 5.1}}}, {"quantity": "the reaction energy, in eV", "methods_and_checks": ["Plane-wave PAW DFT on slabs in VASP 6.6.1, with no zero-point terms. A learned potential proposed the structures, r²SCAN+rVV10 converged them, and any other method is a single point on those. This sort of step hasn't been checked against measurements. Where 17 of our saddles' energies from the gas were set against experiments, mostly for small molecules on silicon and metals, r²SCAN+rVV10 was off by 0.38 eV on average (70% of their mean size), and too low in 16. On the same structures the error was 0.30 eV (55%) in rev-vdW-DF2, 0.28 eV (51%) in RPBE. These checks, and any counts of repeated searches, are from calculations in our DFT code, another code. On our DFT code's structures for 81 cases, VASP's barriers and energies differed from that code's by a mean 0.016 eV in r²SCAN+rVV10 (1.4% of their mean size), by 0.009 eV or less in HSE06-D3(BJ) and RPBE (under 1%), and by 0.031 eV in rev-vdW-DF2 (3%). In the 38 quickest of 64 cases that were repeated whole, r²SCAN+rVV10's values differed by a median 0.013 eV (1%). But three of those searches ended with another path or site, and had values up to fourfold, or 1.5 eV, apart. RPBE has no dispersion term, so can put a state that dispersion binds, as it does a large adsorbed molecule, far too high. The methods' agreement is therefore also counted without it. A value “on a cluster” is a hybrid's on the slab, corrected to the named method on a cluster that is cut from it, and so isn't independent of that hybrid's."], "members": [{"member": "Al", "note": "Its first exchange was kept to paired silanols, and so may be at another site than that exchange's own record has. It lies at whichever site of one amorphous patch its own search chose, so a difference from another member can be that of their sites.", "r²SCAN+rVV10": 1.29, "HSE06-D3(BJ)": 1.25, "rev-vdW-DF2": 1.22, "RPBE": 0.98}, {"member": "Ga", "note": "Its first exchange was kept to paired silanols, and so may be at another site than that exchange's own record has. It lies at whichever site of one amorphous patch its own search chose, so a difference from another member can be that of their sites.", "r²SCAN+rVV10": 0.73, "CCSD(T) on a cluster": 0.69, "HSE06-D3(BJ)": 0.7, "rev-vdW-DF2": 0.71, "RPBE": 0.6, "ωB97M-V on a cluster": 0.7}, {"member": "In", "note": "Its first exchange was kept to paired silanols, and so may be at another site than that exchange's own record has. It lies at whichever site of one amorphous patch its own search chose, so a difference from another member can be that of their sites.", "r²SCAN+rVV10": 0.89, "HSE06-D3(BJ)": 0.89, "rev-vdW-DF2": 0.86, "RPBE": 0.73}], "agreement": {"margin": 0.03, "all methods but RPBE and CCSD(T) on a cluster and ωB97M-V on a cluster": {"on_each_member's_sign": {"agree": 3, "disagree": 0}, "on_each_pair's_order": {"agree": 3, "disagree": 0}}, "all methods": {"on_each_member's_sign": {"agree": 3, "disagree": 0}, "on_each_pair's_order": {"agree": 3, "disagree": 0}}, "HSE06-D3(BJ) against r²SCAN+rVV10": {"on_each_member's_sign": {"agree": 3, "disagree": 0}, "on_each_pair's_order": {"agree": 3, "disagree": 0}, "mean_difference": -0.0233, "mean_absolute_difference_as_percent_of_the_mean_size": 2.4, "mean_absolute_difference_in_changes_between_members_as_percent_of_their_mean_size": 7.1}, "rev-vdW-DF2 against r²SCAN+rVV10": {"on_each_member's_sign": {"agree": 3, "disagree": 0}, "on_each_pair's_order": {"agree": 3, "disagree": 0}, "mean_difference": -0.04, "mean_absolute_difference_as_percent_of_the_mean_size": 4.1, "mean_absolute_difference_in_changes_between_members_as_percent_of_their_mean_size": 8.9}, "RPBE against r²SCAN+rVV10": {"on_each_member's_sign": {"agree": 3, "disagree": 0}, "on_each_pair's_order": {"agree": 3, "disagree": 0}, "mean_difference": -0.2, "mean_absolute_difference_as_percent_of_the_mean_size": 20.6, "mean_absolute_difference_in_changes_between_members_as_percent_of_their_mean_size": 32.1}}}]}